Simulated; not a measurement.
{"formula": "LaIrSn3", "space_group": "I4mm", "property": "Bader charges", "method": {"name": "r²SCAN, with Bader's analysis of the density", "program": "our DFT code", "known_error": "In our tests on over 100 crystals, our DFT code's and VASP's mean charges of an element differed by 0.01 e in the median, and by about 0.3 e at most, in perchlorates, where our DFT code's match a calculation with all the electrons."}, "notes": ["Sites are numbered by element in the order of the structure's list, and are given only where an element's atoms differ by 0.05 e or more.", "A Bader charge is not an oxidation state: in a salt it's usually smaller, and in an alloy it also counts how the atoms share the space.", "Our own script averages the atoms' charges, and gives any maximum of the density on a bond between two like atoms of a non-metal or metalloid to those atoms.", "Electrons between the atoms, as in an electride, count as an atom's unless the density has a maximum there.", "The values leave out spin–orbit coupling."], "values": {"mean_charges_e": {"La": 1.55, "Ir": -1.46, "Sn": -0.03}, "charges_of_unlike_sites_e": {"Sn1": -0.38, "Sn2": 0.14}, "mean_basin_volumes_Å3": {"La": 24.7, "Ir": 26.7, "Sn": 25.0}}, "structure": {"cell": {"a": 4.794, "c": 10.992}, "sites": [["La", "2a", 0, 0, 0], ["Ir", "2a", 0, 0, 0.3304], ["Sn", "2a", 0, 0, 0.5618], ["Sn", "4b", 0, 0.5, 0.2361]], "relaxed_in": "r²SCAN", "starting_structure": "a calculated one from the Alexandria database"}, "ground_state": {"method": "r²SCAN", "program": "our DFT code", "energy_above_hull_meV_per_atom": 29, "magnetic_order": "none"}, "run_times": {"this_property": ["Our DFT code, r²SCAN single point with Bader charges (5 atoms, 864 k-points): 38 s on 4 vCPUs (Intel Xeon)."]}}